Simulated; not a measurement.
{"formula": "In2Te2S", "space_group": "I4_1md", "property": "electric field gradients and quadrupole couplings", "method": {"name": "r²SCAN+rVV10", "program": "dft", "known_error": "In our tests on 74 crystals, 83 quadrupole couplings of various elements lay typically 10% from the measured ones, and within 25% four times in five, though small ones can be far off."}, "notes": ["The gradients are for atoms at rest. Vzz is the tensor's principal value of largest size. A coupling is the size of eQVzz/h, for the isotope's tabulated quadrupole moment Q (Stone, IAEA, INDC(NDS)-0833, 2021).", "Spin–orbit coupling is left out, which can move the gradients at and beside In and Te. In our tests it moved some heavy elements' by next to nothing, and Bi's in Bi₂Se₃ by over half.", "The remaining notes are on the crystal's structure and ground state.", "The gap in r²SCAN+rVV10 is typically 20 to 30% too narrow, by our tests."], "structure": {"cell": {"a": 7.837, "c": 12.942}, "sites": [["In", "8b", 0, 0.2445, 0], ["Te", "8b", 0, 0.2363, 0.2163], ["S", "4a", 0, 0, 0.6443]], "relaxed_in": "r²SCAN+rVV10", "starting_structure": "a calculated one from the Alexandria database"}, "values": {"sites": {"In": {"Vzz_1e21_V_per_m2": -10.3, "asymmetry": 0.34, "Vzz_axis": "towards a neighbouring S", "isotope": "115In", "quadrupole_coupling_size_MHz": 192, "highest_NQR_line_MHz": 31.7}, "Te": {"Vzz_1e21_V_per_m2": -16.9, "asymmetry": 0.0}, "S": {"Vzz_1e21_V_per_m2": -14.2, "asymmetry": 0.6, "isotope": "33S", "quadrupole_coupling_size_MHz": 23.9, "highest_NQR_line_MHz": 12.6}}}, "ground_state": {"method": "r²SCAN+rVV10", "program": "dft", "energy_above_hull_meV_per_atom": 126, "magnetic_order": "none"}, "notes_on_the_results": {"notes": ["By Löwdin's projections, In's p orbital along the axis of Vzz holds 0.55 electrons, and the two across it 0.54 each on average. These counts move charge from anions to cations, so they compare only between sites with like neighbours, and to about 0.03 electron. In our tests an imbalance of under 0.2 electron followed the gradient poorly.", "The remaining notes are on the crystal's structure and ground state.", "Another structure of this formula, one from Alexandria in space group C2/m, lies 61 meV per atom below the crystal."]}, "run_times": {"this_property": ["r²SCAN+rVV10 single point with electric field gradients (10 atoms, 5×5×5 k-mesh): 29 s on 4 vCPUs (AMD EPYC).", "r²SCAN+rVV10 single point (10 atoms, 5×5×5 k-mesh): 35 s on 4 vCPUs (AMD EPYC).", "Together these used 4.3 vCPU-minutes."]}}